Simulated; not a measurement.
{"formula": "LiYGe2O6", "space_group": "C2/c", "property": "electric field gradients and quadrupole couplings", "method": {"name": "r²SCAN", "program": "dft", "known_error": "In our tests on 74 crystals, 83 quadrupole couplings of various elements lay typically 10% from the measured ones, and within 25% four times in five, though small ones can be far off."}, "notes": ["The gradients are for atoms at rest. Vzz is the tensor's principal value of largest size. A coupling is the size of eQVzz/h, for the isotope's tabulated quadrupole moment Q (Stone, IAEA, INDC(NDS)-0833, 2021). A site's number counts its element's sites in the structure's order.", "The remaining notes are on the crystal's structure and ground state.", "The gap in r²SCAN is typically 20 to 30% too narrow, by our tests."], "values": {"sites": {"Li": {"Vzz_1e21_V_per_m2": -0.24, "asymmetry": 0.19, "Vzz_axis": "at 15° to its shortest bond (to O)", "isotope": "7Li", "quadrupole_coupling_size_MHz": 0.23, "highest_NQR_line_MHz": 0.115}, "Y": {"Vzz_1e21_V_per_m2": 6.83, "asymmetry": 0.8}, "Ge": {"Vzz_1e21_V_per_m2": -7.18, "asymmetry": 0.56, "isotope": "73Ge", "quadrupole_coupling_size_MHz": 34.0, "highest_NQR_line_MHz": 5.52}, "O1": {"Vzz_1e21_V_per_m2": 9.62, "asymmetry": 0.16, "isotope": "17O", "quadrupole_coupling_size_MHz": 5.96, "highest_NQR_line_MHz": 1.78}, "O2": {"Vzz_1e21_V_per_m2": 8.58, "asymmetry": 0.17, "isotope": "17O", "quadrupole_coupling_size_MHz": 5.31, "highest_NQR_line_MHz": 1.58}, "O3": {"Vzz_1e21_V_per_m2": 12.2, "asymmetry": 0.46, "isotope": "17O", "quadrupole_coupling_size_MHz": 7.56, "highest_NQR_line_MHz": 2.18}}}, "structure": {"cell": {"a": 10.124, "b": 9.638, "c": 5.657, "beta": 110.3}, "sites": [["Li", "4e", 0, 0.2271, 0.25], ["Y", "4e", 0, 0.8862, 0.25], ["Ge", "8f", 0.1936, 0.4164, 0.7091], ["O", "8f", 0.1193, 0.2577, 0.6025], ["O", "8f", 0.1209, 0.0787, 0.1643], ["O", "8f", 0.1388, 0.4584, 0.9671]], "relaxed_in": "r²SCAN", "starting_structure": "a calculated one from the Alexandria database"}, "ground_state": {"method": "r²SCAN", "program": "dft", "energy_above_hull_meV_per_atom": 43, "magnetic_order": "none"}, "run_times": {"this_property": ["r²SCAN single point with electric field gradients (20 atoms, 168 k-points): 4 s on 16 vCPUs (AMD EPYC)."]}}